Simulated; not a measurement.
{"formula": "CsTmMgS3", "space_group": "Cmcm", "property": "Bader charges", "method": {"name": "r²SCAN+rVV10, with Bader's analysis of the density", "program": "our DFT code", "known_error": "In our tests on ten compounds of lanthanides with 4f in the core, our DFT code's charge on the lanthanide was 0.03 to 0.08 e higher than VASP's, and no other element's differed by more."}, "notes": ["Sites are numbered by element in the order of the structure's list, and are given only where an element's atoms differ by 0.05 e or more.", "A Bader charge is not an oxidation state: in a salt it's usually smaller, and in an alloy it also counts how the atoms share the space.", "Our own script averages the atoms' charges, and gives any maximum of the density on a bond between two like atoms of a non-metal or metalloid to those atoms.", "The remaining notes are on the crystal's structure and ground state.", "Tm is calculated as trivalent, with its 4f electrons held in the core, so their moment and levels are left out. Its PAW file is pslibrary's, regenerated with an added f projector that was set by agreement with VASP.", "Tm's empty 4f level may really lie below the conduction band, and narrow the gap.", "The gap in r²SCAN+rVV10 is usually too narrow, unless a real 4f level lies inside it."], "values": {"mean_charges_e": {"Cs": 0.83, "Tm": 1.98, "Mg": 1.66, "S": -1.49}, "charges_of_unlike_sites_e": {"S1": -1.54, "S2": -1.46}, "mean_basin_volumes_Å3": {"Cs": 37.4, "Tm": 14.5, "Mg": 5.8, "S": 35.2}}, "structure": {"cell": {"a": 4.036, "b": 15.29, "c": 10.596}, "sites": [["Cs", "4c", 0, 0.2637, 0.25], ["Tm", "4a", 0, 0, 0], ["Mg", "4c", 0, 0.5424, 0.25], ["S", "4c", 0, 0.9522, 0.25], ["S", "8f", 0, 0.3856, 0.5502]], "relaxed_in": "r²SCAN+rVV10", "starting_structure": "a calculated one from the Open Quantum Materials Database"}, "ground_state": {"method": "r²SCAN+rVV10", "program": "our DFT code", "energy_above_hull_meV_per_atom": 37, "magnetic_order_without_4f_moments": "none"}, "run_times": {"this_property": ["Our DFT code, r²SCAN+rVV10 single point with Bader charges (12 atoms, 120 k-points): 15 s on 4 vCPUs (AMD EPYC)."]}}